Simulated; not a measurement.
{"formula": "Ba4Sc3UO12", "space_group": "Im-3m", "property": "Bader charges", "method": {"name": "r²SCAN, with Bader's analysis of the density", "program": "our DFT code", "known_error": "In our tests on over 100 crystals, our DFT code's and VASP's mean charges of an element differed by 0.01 e in the median, and by about 0.3 e at most, in perchlorates, where our DFT code's match a calculation with all the electrons."}, "notes": ["Sites are numbered by element in the order of the structure's list, and are given only where an element's atoms differ by 0.05 e or more.", "A Bader charge is not an oxidation state: in a salt it's usually smaller, and in an alloy it also counts how the atoms share the space.", "Our own script averages the atoms' charges, and gives any maximum of the density on a bond between two like atoms of a non-metal or metalloid to those atoms.", "Electrons between the atoms, as in an electride, count as an atom's unless the density has a maximum there.", "The values leave out spin–orbit coupling.", "The remaining notes are on the crystal's structure and ground state.", "Without a U, r²SCAN can turn an insulating oxide or halide with moments into a metal.", "r²SCAN can give a metal moments that are too large, or that the real one lacks, and can choose the wrong order."], "caution": "The crystal's structure or ground state is in some doubt; see the notes after the results.", "values": {"mean_charges_e": {"Ba": 1.59, "Sc": 2.09, "U": 2.91, "O": -1.29}, "charges_of_unlike_sites_e": {"O1": -1.34, "O2": -1.25}, "mean_basin_volumes_Å3": {"Ba": 22.8, "Sc": 8.3, "U": 13.3, "O": 14.0}}, "structure": {"cell": {"a": 8.409}, "sites": [["Ba", "8c", 0.25, 0.25, 0.25], ["Sc", "6b", 0, 0.5, 0.5], ["U", "2a", 0, 0, 0], ["O", "12d", 0.25, 0, 0.5], ["O", "12e", 0.2453, 0, 0]], "relaxed_in": "r²SCAN", "starting_structure": "a calculated one from the Alexandria database"}, "ground_state": {"method": "r²SCAN", "program": "our DFT code", "energy_above_hull_meV_per_atom": 50, "magnetic_order": "ferromagnetic"}, "notes_on_the_results": {"notes": ["The remaining notes are on the crystal's structure and ground state.", "The ground state's Fermi level lies less than 0.1 eV below a gap of about 1.5 eV, with 1 hole between them for every 20 atoms. A functional without exact exchange, or a high symmetry, can spread out a carrier that the real crystal traps."]}, "run_times": {"this_property": ["Our DFT code, r²SCAN single point with Bader charges (20 atoms, 7×7×7 k-mesh, spin-polarised): 30 s on 16 vCPUs (Intel Xeon)."]}}